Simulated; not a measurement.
{"material": "amorphous SiO₂/largely crystalline HfO₂ with an oxide layer of 50% La and 50% Lu, at 3.6×10¹⁴ cations/cm²", "family": "thinner and thicker dipole layers between amorphous silica and largely crystalline hafnia", "design": {"dopant": "Lu", "codopant": "La", "share": 50, "cations": 4}, "added_cations_1e14_per_cm2": {"La": 1.81, "Lu": 1.81}, "method": "Learned potentials made this structure. NEP89 quenched the two films, and PET-MAD relaxed them, and then, with every mass set to 25 u, melted the middle of the stack at 5000 K, held it at 3200 K for 4.5 ps, cooled it to 1400 K in 9 ps and then to 100 K, and relaxed it. r²SCAN at 500 eV (PAW, Γ point, dipole correction) then relaxed it for up to 12 steps, towards 0.12 eV/Å. Atoms tagged 0 stayed where the potentials put them, and those tagged 2 moved as one body. The undoped stacks' and crystalline oxides' values were calculated beforehand in the DFT code, with the same PAW files. A threshold shift is the vacuum step of a blank, which is the same stack with a layer of HfO₂, less this stack's. The blank's layer has as many cations as this one. What HSE06 adds to the blank is taken from a blank with eight. No cell was tested for whether bonds still join the silica to the hafnia.", "check_against_measurements": "At this dose the method failed its check. With La, Al and Y, mean shifts from the blank were 0.165 V off, where predicting no shift gives 0.166, though the three came out in the measured order. From the stack with no layer, which wasn't the check's zero, they were 0.05 V off. The measured values were interpolated or scaled from other doses, and the other elements and quantities are unchecked at this one. Measured with La alone, in other stacks: −55 mV for each 10¹⁴/cm² (Suarez-Segovia et al., IEEE Electron Device Letters), and −0.35 V from a cap of unknown dose (Sato et al., VLSI Symposium 2008). No measured shift was compared for Lu.", "limits": "There is no silicon channel, gate metal or fixed charge, and the layer was put at the interface by hand. The potentials have no explicit long-range electrostatics. PET-MAD's energies favour large dipoles more than r²SCAN's do, so it probably exaggerates differences between layers. The slab's free faces can set its gap. The melt's height is fixed by an assumed volume for each oxide, which the added thickness mostly repeats.", "note": "This is one small glass. Its step scatters from glass to glass by 0.6 to 1.2 V, depending on the layer, so only the mean of many is a prediction. A state's shares are as the DFT code divides it among the atoms, and another division would give other shares.", "zero_of_the_shifts": "The blank only adds HfO₂ to HfO₂, which should shift nothing, yet its vacuum step lies 0.21 ± 0.05 V from that of the stack with no layer, for an unknown cause. So the zero of these shifts is unsure by about that much, and those from the blank were mostly more negative than the measured ones.", "threshold_shift_of_all_cells_V": {"mean": -0.319, "standard_error": 0.07, "cells": 128, "mean_from_the_stack_with_no_layer": -0.106}, "r2SCAN": {"vacuum_step_hafnia_less_silica_eV": -0.2, "slab_gap_eV": 3.795, "highest_filled_state_shares": {"O": 0.95, "Si": 0.0, "Hf": 0.04, "Lu": 0.01, "La": 0.0}, "lowest_empty_state_shares": {"O": 0.35, "Si": 0.0, "Hf": 0.56, "Lu": 0.01, "La": 0.07}, "threshold_shift_V": -1.587, "largest_force_left_eV_per_angstrom": 0.076, "dopants": {"La": {"effective_coordination_number": 4.06, "oxygen_bond_angstrom": 2.346, "share_of_its_oxygens_on_Si": 0.29, "share_of_its_oxygens_on_Hf": 0.86}, "Lu": {"effective_coordination_number": 5.19, "oxygen_bond_angstrom": 2.192, "share_of_its_oxygens_on_Si": 0.25, "share_of_its_oxygens_on_Hf": 0.92}}, "Si_O_Si_bridges": 43, "oxygens_on_one_Si": 10, "O_O_bonds": 0}, "structure_from_the_learned_potentials": {"cell_angstrom": [10.5, 10.5, 28.0], "elements": "O O O O O Si Si O Si Si Si Si O O O O O O Si O O O Si O Si Si O Si Si O O O O O O Si O O O O Si O O O O Si Si Si O O O Si Si Si O O O O O O O Si O O O Si O O Si Si O O Hf O O O Hf Hf O O O O Hf O O Hf O O Hf O Hf O O O Hf O O O O O Hf Hf O O O O O O O Hf O O O O O O O Hf Hf Hf Hf O O O O O Hf O O Hf Hf O O Hf Hf O O Hf Hf O Hf Hf O O Lu O La Lu O O La O O O", "tags": "0001110111010010110000111011001110100011000101001010110000100111100011111221121121211121112222111222211222222112111211222111222222121121121112211111111111", "positions_angstrom": [[0.65, 7.372, 8.647], [7.923, 1.244, 8.876], [8.606, 9.774, 5.863], [2.618, 2.605, 10.255], [0.708, 9.02, 10.689], [7.834, 6.832, 10.016], [7.054, 9.508, 6.305], [6.674, 7.702, 10.685], [8.298, 2.79, 9.188], [5.214, 7.706, 11.272], [3.577, 5.791, 7.238], [3.332, 2.602, 14.488], [9.646, 9.429, 8.17], [1.666, 3.479, 5.311], [9.063, 7.851, 10.155], [0.365, 2.667, 7.409], [9.086, 3.308, 12.244], [1.731, 6.617, 10.853], [6.63, 6.561, 7.041], [2.725, 1.775, 6.932], [2.504, 6.864, 6.638], [7.392, 6.573, 8.485], [1.935, 1.132, 10.346], [3.095, 0.274, 11.067], [6.346, 0.665, 13.756], [6.426, 0.661, 8.613], [5.502, 0.47, 9.913], [7.746, 4.132, 11.611], [10.016, 9.482, 6.602], [9.395, 3.806, 5.538], [9.794, 3.004, 9.797], [8.222, 5.524, 10.871], [3.0, 8.724, 15.415], [0.58, 0.2, 6.419], [5.374, 1.136, 12.468], [1.262, 1.297, 7.422], [8.175, 3.65, 7.851], [7.003, 2.709, 5.612], [7.249, 3.232, 10.341], [4.183, 7.196, 10.146], [0.353, 3.848, 6.262], [1.536, 0.612, 8.851], [5.041, 6.431, 7.329], [6.414, 1.831, 14.875], [3.737, 4.37, 6.492], [1.324, 7.864, 11.786], [5.783, 1.675, 5.921], [3.136, 2.977, 5.927], [6.662, 4.359, 12.704], [4.432, 2.27, 5.194], [2.484, 8.298, 12.848], [7.929, 3.869, 6.264], [3.064, 6.032, 10.172], [10.364, 2.916, 11.311], [6.676, 9.743, 7.878], [6.801, 7.912, 6.136], [5.627, 1.62, 7.555], [6.175, 0.134, 5.479], [5.127, 6.928, 12.66], [0.434, 5.36, 6.879], [0.163, 8.031, 6.186], [10.286, 8.508, 9.378], [0.564, 1.373, 11.309], [7.816, 0.287, 13.211], [4.9, 9.202, 11.804], [0.928, 6.899, 7.092], [2.892, 5.455, 8.669], [7.207, 5.324, 6.154], [4.72, 0.242, 11.305], [2.64, 3.57, 11.571], [1.053, 3.915, 11.773], [3.532, 4.848, 11.179], [8.732, 8.193, 18.645], [1.392, 0.236, 20.793], [10.136, 8.341, 22.803], [4.842, 2.804, 17.689], [6.364, 3.122, 16.37], [3.139, 1.652, 21.277], [4.591, 5.918, 17.167], [2.054, 9.716, 17.554], [6.641, 0.282, 22.748], [10.18, 6.96, 19.188], [10.137, 6.901, 21.28], [4.929, 9.723, 17.848], [5.76, 7.274, 15.317], [8.587, 3.262, 18.782], [4.888, 8.015, 20.99], [2.044, 3.29, 15.197], [0.971, 0.475, 18.665], [3.014, 1.354, 19.208], [4.889, 9.489, 22.378], [8.4, 5.487, 20.794], [3.139, 0.283, 22.75], [8.386, 8.013, 20.992], [4.548, 4.702, 18.707], [2.632, 4.329, 17.981], [3.247, 2.883, 12.879], [6.635, 8.341, 22.806], [4.888, 2.767, 20.986], [6.64, 5.532, 22.749], [4.889, 4.238, 22.377], [1.184, 5.673, 18.624], [3.344, 6.303, 14.54], [10.142, 5.532, 22.753], [3.139, 5.534, 22.751], [3.14, 8.343, 22.804], [8.4, 0.235, 20.794], [1.391, 5.486, 20.794], [10.141, 0.281, 22.751], [1.387, 7.377, 14.628], [10.016, 1.904, 19.224], [8.389, 2.764, 20.991], [10.119, 4.403, 18.129], [8.405, 7.468, 16.871], [3.117, 6.637, 19.22], [1.388, 8.014, 20.993], [6.828, 7.238, 18.968], [4.496, 8.322, 14.139], [3.137, 6.903, 21.279], [6.636, 6.902, 21.28], [1.389, 9.488, 22.379], [1.804, 6.724, 16.959], [0.406, 9.077, 15.063], [0.391, 1.134, 14.343], [4.894, 0.24, 20.793], [10.141, 3.091, 22.801], [8.389, 9.487, 22.379], [6.637, 3.093, 22.802], [1.392, 2.764, 20.989], [1.391, 4.237, 22.378], [4.903, 0.924, 18.708], [3.141, 3.092, 22.803], [0.873, 1.432, 16.893], [6.73, 6.438, 16.988], [6.638, 1.654, 21.278], [6.676, 4.561, 18.203], [6.741, 1.727, 19.206], [8.392, 4.238, 22.378], [2.701, 5.056, 15.965], [8.249, 2.628, 16.937], [1.707, 0.055, 15.656], [10.14, 1.651, 21.277], [4.89, 5.488, 20.792], [4.448, 3.699, 15.089], [5.493, 5.353, 14.071], [3.329, 1.061, 14.886], [9.865, 10.07, 13.135], [3.502, 8.158, 17.591], [5.627, 9.864, 14.371], [6.934, 4.878, 15.61], [10.267, 3.049, 15.56], [0.847, 5.485, 15.07], [9.916, 9.733, 18.538], [0.158, 7.555, 12.869]]}, "structure_after_r2SCAN": {"cell_angstrom": [10.5, 10.5, 28.0], "elements": "O O O O O Si Si O Si Si Si Si O O O O O O Si O O O Si O Si Si O Si Si O O O O O O Si O O O O Si O O O O Si Si Si O O O Si Si Si O O O O O O O Si O O O Si O O Si Si O O Hf O O O Hf Hf O O O O Hf O O Hf O O Hf O Hf O O O Hf O O O O O Hf Hf O O O O O O O Hf O O O O O O O Hf Hf Hf Hf O O O O O Hf O O Hf Hf O O Hf Hf O O Hf Hf O Hf Hf O O Lu O La Lu O O La O O O", "tags": "0001110111010010110000111011001110100011000101001010110000100111100011111221121121211121112222111222211222222112111211222111222222121121121112211111111111", "positions_angstrom": [[0.65, 7.372, 8.647], [7.923, 1.244, 8.876], [8.606, 9.774, 5.863], [2.544, 2.629, 10.228], [0.625, 9.053, 10.651], [7.829, 6.762, 10.037], [7.054, 9.508, 6.305], [6.686, 7.474, 10.894], [8.243, 2.802, 9.201], [5.168, 7.678, 11.297], [3.577, 5.791, 7.238], [2.893, 2.601, 14.488], [9.646, 9.429, 8.17], [1.666, 3.479, 5.311], [9.003, 7.848, 10.118], [0.365, 2.667, 7.409], [8.987, 3.262, 12.266], [1.773, 6.697, 10.847], [6.63, 6.561, 7.041], [2.725, 1.775, 6.932], [2.504, 6.864, 6.638], [7.392, 6.573, 8.485], [1.877, 1.151, 10.344], [3.039, 0.267, 11.004], [5.978, 0.656, 13.818], [6.426, 0.661, 8.613], [5.488, 0.552, 9.894], [7.673, 4.134, 11.617], [10.016, 9.482, 6.602], [9.395, 3.806, 5.538], [9.726, 3.011, 9.806], [8.297, 5.433, 10.814], [2.492, 8.744, 15.411], [0.58, 0.2, 6.419], [5.178, 1.172, 12.443], [1.262, 1.297, 7.422], [8.175, 3.65, 7.851], [7.003, 2.709, 5.612], [7.169, 3.227, 10.343], [4.251, 7.129, 10.089], [0.353, 3.848, 6.262], [1.536, 0.612, 8.851], [5.041, 6.431, 7.329], [5.92, 1.82, 14.937], [3.737, 4.37, 6.492], [1.241, 7.918, 11.755], [5.783, 1.675, 5.921], [3.136, 2.977, 5.927], [6.589, 4.479, 12.692], [4.432, 2.27, 5.194], [2.319, 8.505, 12.786], [7.929, 3.869, 6.264], [3.07, 6.039, 10.174], [10.281, 2.916, 11.316], [6.676, 9.743, 7.878], [6.801, 7.912, 6.136], [5.627, 1.62, 7.555], [6.175, 0.134, 5.479], [4.793, 6.978, 12.678], [0.434, 5.36, 6.879], [0.163, 8.031, 6.186], [10.249, 8.492, 9.364], [0.51, 1.395, 11.29], [7.49, 0.301, 13.391], [4.926, 9.22, 11.62], [0.928, 6.899, 7.092], [2.892, 5.455, 8.669], [7.207, 5.324, 6.154], [4.652, 0.256, 11.242], [2.511, 3.586, 11.542], [0.934, 3.979, 11.698], [3.468, 4.836, 11.204], [7.962, 8.38, 18.585], [0.607, 0.399, 20.696], [9.351, 8.504, 22.706], [4.109, 2.912, 17.606], [5.8, 3.122, 16.422], [2.354, 1.815, 21.179], [3.947, 5.928, 17.19], [1.379, 9.793, 17.514], [5.855, 0.446, 22.65], [9.432, 7.155, 19.088], [9.352, 7.064, 21.182], [4.279, 9.846, 17.749], [5.202, 7.199, 15.304], [7.973, 3.48, 18.718], [4.102, 8.178, 20.892], [1.572, 3.295, 15.116], [0.241, 0.6, 18.559], [2.246, 1.506, 19.109], [4.103, 9.652, 22.28], [7.614, 5.65, 20.696], [2.353, 0.446, 22.652], [7.6, 8.176, 20.894], [3.884, 4.671, 18.694], [1.94, 4.476, 17.997], [2.987, 2.845, 12.872], [5.849, 8.504, 22.708], [4.103, 2.93, 20.888], [5.855, 5.695, 22.651], [4.104, 4.401, 22.279], [0.489, 5.911, 18.534], [2.789, 6.286, 14.474], [9.356, 5.695, 22.656], [2.354, 5.697, 22.654], [2.354, 8.506, 22.706], [7.614, 0.398, 20.696], [0.606, 5.649, 20.696], [9.356, 0.444, 22.654], [0.914, 7.312, 14.647], [9.326, 2.051, 19.133], [7.604, 2.927, 20.894], [9.461, 4.61, 18.102], [7.705, 7.56, 16.847], [2.278, 6.907, 19.146], [0.603, 8.177, 20.895], [6.055, 7.341, 18.896], [4.007, 8.325, 14.156], [2.352, 7.066, 21.181], [5.851, 7.066, 21.182], [0.604, 9.651, 22.281], [1.216, 6.805, 16.796], [-0.058, 9.077, 14.926], [-0.014, 1.128, 14.179], [4.108, 0.403, 20.695], [9.355, 3.254, 22.703], [7.604, 9.65, 22.281], [5.852, 3.256, 22.705], [0.606, 2.927, 20.892], [0.606, 4.4, 22.281], [4.138, 1.02, 18.63], [2.356, 3.255, 22.705], [0.225, 1.482, 16.743], [6.091, 6.444, 16.99], [5.853, 1.817, 21.18], [6.043, 4.576, 18.216], [5.938, 1.834, 19.093], [7.607, 4.401, 22.28], [2.184, 5.04, 15.965], [7.728, 2.767, 16.893], [1.178, 0.084, 15.588], [9.355, 1.814, 21.179], [4.105, 5.651, 20.694], [3.98, 3.727, 15.071], [5.117, 5.303, 13.98], [2.865, 1.07, 14.916], [9.492, 10.013, 13.016], [2.868, 8.27, 17.56], [5.172, 9.854, 14.315], [6.384, 4.857, 15.634], [9.707, 3.068, 15.376], [0.286, 5.416, 15.05], [9.17, 9.888, 18.41], [0.022, 7.499, 12.733]]}, "run_times": ["melt and quench of 2 cells with the learned potential PET-MAD, 64 runs (154 atoms): 2,233 to 4,545 s each on 4 vCPUs (AMD EPYC, Intel Xeon).", "r²SCAN relaxation, 128 runs (154 atoms): 103 to 852 s each on 16 vCPUs (AMD EPYC, Intel Xeon).", "HSE06 single point, 4 runs (154 atoms): 422 to 694 s each on 16 vCPUs (AMD EPYC)."]}